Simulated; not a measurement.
{"formula": "CaCu2Ge2", "space_group": "I4/mmm", "property": "Raman spectrum", "method": {"name": "harmonic modes at Γ, from force constants by perturbation theory in r²SCAN", "program": "The DFT code, with our own scripts for the modes and their symmetries", "known_error": "In our tests on 8 metals, half of 23 measured Raman lines were met within 2.1%, but three were 13 to 15% off."}, "notes": ["Only a few kinds of bond are examined in naming a mode's motion, so it may also stretch others.", "The lines' areas aren't calculated.", "The k-points can move a metal's low modes far: in our tests a denser mesh raised one by half in one metal, and made a large imaginary one real in another."], "caution": "Some of these results are doubtful; see the notes after them.", "values": {"lines_allowed_by_symmetry": 4, "strongest_line_cm-1": null, "strongest_line_percent_of_area": null, "strongest_line_efficiency_1e-9_per_cm_per_sr": null, "total_efficiency_1e-9_per_cm_per_sr": null, "lines": [{"frequency_cm-1": 63, "symmetry": "Eg", "kinetic_energy_and_motion": "Cu 60%, Ge 40%"}, {"frequency_cm-1": 138, "symmetry": "B1g", "kinetic_energy_and_motion": "Cu 100%"}, {"frequency_cm-1": 215, "symmetry": "Eg", "kinetic_energy_and_motion": "Ge 60%, Cu 40%; stretches Cu–Ge"}, {"frequency_cm-1": 230, "symmetry": "A1g", "kinetic_energy_and_motion": "Ge 100%; stretches Ge–Ge"}], "optical_modes_by_where_symmetry_allows_them": {"Raman": "A1g + B1g + 2Eg", "infrared": "2A2u + 2Eu"}}, "structure": {"cell": {"a": 4.114, "c": 10.178}, "sites": [["Ca", "2a", 0, 0, 0], ["Cu", "4d", 0, 0.5, 0.25], ["Ge", "4e", 0, 0, 0.3779]], "relaxed_in": "r²SCAN", "starting_structure": "a calculated one from the Materials Project"}, "ground_state": {"method": "r²SCAN", "program": "dft", "energy_above_hull_meV_per_atom": 0, "magnetic_order": "none"}, "notes_on_the_results": {"notes": ["In r²SCAN the crystal has no gap, so any laser would be in resonance.", "A separate calculation of its harmonic spectrum, by frozen waves, found no imaginary mode at its own wavevectors."]}, "run_times": {"this_property": ["r²SCAN DFPT Γ-point phonons with their ground state (5 atoms, 1,125 k-points): 3.1 min on 16 vCPUs (AMD EPYC)."]}}